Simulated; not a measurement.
{"material": "Mg(0001) on MgO(001) (rock salt structure)", "family": "metal films on oxides and halides", "design": {"metal": "Mg(0001)", "substrate": "MgO(001)"}, "interface": "Mg(0001) on MgO(001) (rock salt structure)", "metal_structure": "hcp", "model": "A clean film on a clean face, at 0 K. It is strained to a common cell with at least six of its atoms to a layer, and never to a smaller one or a multiple of that, even where the two lattices match, so it usually meets the face at many different sites. The work of adhesion is the work to part them, or twice the metal's surface energy if that is less. The contact angle follows from it by the Young–Dupré equation.", "method": "r²SCAN+rVV10 with PAW at 450 eV, in the DFT code. The learned potential PET-MAD searched for the face's reconstruction and the film's placing, and DFT relaxed the lowest that it found, with the ceramic's lower half held and the film's outer layers rigid. There is no dipole correction. Each material's crystal and surface energy, and an insulator's band edges, were calculated once beforehand, and aren't among this design's timed runs.", "check_against_measurements": {"summary": "The work of adhesion was compared with published wetting, mostly read at second hand (Harding 1970, Ogino 1973, Li 1992, Gladkikh 2015, and others). Nearly all is of liquid drops, whose works were divided by 0.78, the median ratio of the liquids' measured tensions to the calculated surface energies. On 46 pairs, changes were 0.73 J/m² off, against 0.84 for predicting none, but changes of substrate alone were no better than predicting none, and Fe, Co and Ni on silica came out about 1 J/m² too low. So the least change is supported only for a change of metal. A single contact angle, fitted to all pairs, does better, at 0.60. Pairs that reacted in the laboratory were left out, though some are allowed here, such as Ti on MgO. The angle was not scored, and the height and the barrier are unchecked. Three pairs that were found later, on Y₂O₃ and BaTiO₃, were missed by 0.4 to 0.6 J/m², and leave those figures nearly as they are. Only 16 of the listed crystals were compared, so the rest are unchecked, as are films of Sb, Bi and compounds.", "properties": {"work of adhesion": {"bar": "missed, with an error in a change of 0.73 J/m² where at most 0.45 was allowed, and 73% of signs right where 80% were needed", "least_change_taken_as_resolved": "0.8 J/m²"}}, "failed": {"a work of adhesion's change between two substrates": "an error in a change of 0.68 J/m², against a bar of 0.45 and 0.60 for predicting no change"}}, "known_limit": "The work to part is the strained film's, while the metal's surface energy is the unstrained one. The contact angle, the cap on the work of adhesion and any interface energy therefore mix the two, and may be biased where the strain changes the film's area by over 5%, as it does in this cell. The size of that bias wasn't calculated.", "work_of_adhesion_J_per_m2": 0.43, "work_to_part_J_per_m2": 0.43, "work_to_part_before_sides_relax_J_per_m2": 0.75, "work_to_part_by_PET_MAD_J_per_m2": 0.17, "contact_angle_degrees": 110, "metal_surface_energy_J_per_m2": 0.66, "ceramic_surface_energy_mean_of_both_faces_J_per_m2": 1.26, "first_layer_above_highest_ceramic_atom_angstrom": 2.91, "first_layer_to_nearest_ceramic_atom": {"Mg–O": {"least_angstrom": 2.14, "mean_angstrom": 3.32}, "Mg–Mg": {"least_angstrom": 2.98, "mean_angstrom": 3.42}}, "in_the_top_angstrom_of_a_cell_of_the_bare_face": "1 O and 1 Mg", "area_angstrom2": 96.8, "film_principal_strains": [-0.0138, -0.0683], "angle_as_laid_between_film_shortest_in_plane_bond_and_face_shortest_repeat_degrees": 14.0, "k_mesh": [3, 3, 1], "electron_barrier_with_HSE06_edges_eV": 2.84, "ceramic_HSE06_gap_on_its_mesh_eV": 6.61, "barrier_range_over_the_middle_atoms_eV": 0.45, "barrier_definition": "The bulk's HSE06 conduction edge, lined up on the electrostatic potential at the slab's middle atoms, less the slab's r²SCAN+rVV10 Fermi level. The range is the span of those atoms' line-ups. That span is between single sites of a thin, relaxed slab, and isn't the mean's error. In 173 test designs the innermost atoms alone moved the mean by at most about 0.25 eV.", "bulk_HSE06_and_r2SCAN_edges_seconds_on_16_CPUs": 3, "structure_relaxed_by_PET_MAD": {"cell_angstrom": [[2.966, 8.899, 0.0], [-8.899, 5.933, 0.0], [0.0, 0.0, 28.571]], "elements": ["O", "O", "O", "O", "O", "O", "O", "O", "O", "O", "O", "Mg", "Mg", "Mg", "Mg", "Mg", "Mg", "Mg", "Mg", "Mg", "Mg", "Mg", "O", "O", "O", "O", "O", "O", "O", "O", "O", "O", "O", "Mg", "Mg", "Mg", "Mg", "Mg", "Mg", "Mg", "Mg", "Mg", "Mg", "Mg", "O", "O", "O", "O", "O", "O", "O", "O", "O", "O", "O", "Mg", "Mg", "Mg", "Mg", "Mg", "Mg", "Mg", "Mg", "Mg", "Mg", "Mg", "O", "O", "O", "O", "O", "O", "O", "O", "O", "O", "O", "Mg", "Mg", "Mg", "Mg", "Mg", "Mg", "Mg", "Mg", "Mg", "Mg", "Mg", "Mg", "Mg", "Mg", "Mg", "Mg", "Mg", "Mg", "Mg", "Mg", "Mg", "Mg", "Mg", "Mg", "Mg", "Mg", "Mg", "Mg", "Mg", "Mg", "Mg", "Mg", "Mg", "Mg", "Mg", "Mg", "Mg", "Mg", "Mg", "Mg", "Mg", "Mg", "Mg", "Mg", "Mg", "Mg", "Mg", "Mg", "Mg", "Mg", "Mg", "Mg", "Mg", "Mg", "Mg", "Mg", "Mg", "Mg", "Mg"], "positions_angstrom": [[-4.45, 7.416, 5.5], [-4.45, 10.383, 5.5], [-4.45, 13.349, 5.5], [-1.483, 4.45, 5.5], [-1.483, 7.416, 5.5], [-1.483, 10.383, 5.5], [-4.45, 4.45, 5.5], [-7.416, 7.416, 5.5], [1.483, 4.45, 5.5], [1.483, 7.416, 5.5], [-1.483, 1.483, 5.5], [-5.933, 5.933, 5.54], [-5.933, 8.899, 5.54], [-5.933, 11.866, 5.54], [-2.966, 2.966, 5.54], [-2.966, 5.933, 5.54], [-2.966, 8.899, 5.54], [-2.966, 11.866, 5.54], [0.0, -0.0, 5.54], [-0.0, 2.966, 5.54], [0.0, 5.933, 5.54], [0.0, 8.899, 5.54], [-5.933, 5.933, 7.622], [-5.933, 8.899, 7.622], [-5.933, 11.866, 7.622], [-2.966, 2.966, 7.622], [-2.966, 5.933, 7.622], [-2.966, 8.899, 7.622], [-2.966, 11.866, 7.622], [0.0, 0.0, 7.622], [0.0, 2.966, 7.622], [0.0, 5.933, 7.622], [0.0, 8.899, 7.622], [-4.45, 7.416, 7.622], [-4.45, 10.383, 7.622], [-4.45, 13.349, 7.622], [-1.483, 4.45, 7.622], [-1.483, 7.416, 7.622], [-1.483, 10.383, 7.622], [-4.45, 4.45, 7.622], [-7.416, 7.416, 7.622], [1.483, 4.45, 7.622], [1.483, 7.416, 7.622], [-1.483, 1.483, 7.622], [-4.44, 7.42, 9.719], [-4.426, 10.367, 9.738], [-4.45, 13.341, 9.712], [-1.488, 4.445, 9.716], [-1.486, 7.448, 9.758], [-1.469, 10.371, 9.807], [-4.436, 4.428, 9.736], [-7.418, 7.412, 9.705], [1.49, 4.458, 9.705], [1.471, 7.438, 9.734], [-1.51, 1.488, 9.758], [-5.942, 5.923, 9.713], [-5.935, 8.899, 9.717], [-5.928, 11.866, 9.72], [-2.96, 2.972, 9.727], [-2.973, 5.929, 9.723], [-2.971, 8.897, 9.724], [-2.965, 11.865, 9.74], [0.003, -0.001, 9.723], [0.012, 2.968, 9.716], [0.012, 5.943, 9.715], [-0.001, 8.904, 9.739], [-5.947, 5.924, 11.793], [-5.938, 8.891, 11.792], [-5.927, 11.865, 11.807], [-2.892, 3.009, 12.06], [-2.973, 5.926, 11.785], [-3.021, 8.852, 12.07], [-2.963, 11.869, 11.824], [0.008, -0.002, 11.803], [0.021, 2.982, 11.789], [0.017, 5.942, 11.784], [-0.015, 8.914, 12.047], [-4.509, 7.369, 11.813], [-4.487, 10.398, 11.876], [-4.452, 13.348, 11.838], [-1.426, 4.499, 11.803], [-1.493, 7.356, 11.885], [-1.515, 10.433, 11.951], [-4.468, 4.475, 11.894], [-7.412, 7.418, 11.844], [1.499, 4.444, 11.831], [1.517, 7.389, 11.868], [-1.404, 1.488, 11.876], [-5.35, 18.774, 15.246], [-3.184, 16.616, 15.256], [-1.235, 14.367, 15.248], [-8.428, 17.97, 14.247], [-6.252, 15.84, 15.13], [-4.207, 13.633, 15.393], [-2.224, 11.334, 15.202], [-9.007, 14.913, 14.192], [-7.196, 12.847, 15.358], [-5.2, 10.613, 15.334], [-0.199, 17.508, 14.224], [-7.254, 21.127, 15.154], [-7.15, 19.289, 17.75], [-5.138, 17.067, 17.846], [-3.102, 14.883, 17.918], [-1.186, 12.618, 17.86], [-8.146, 16.33, 17.585], [-6.095, 14.142, 17.901], [-4.126, 11.886, 17.912], [-2.18, 9.622, 17.761], [-9.058, 13.373, 17.848], [-4.147, 20.025, 17.88], [-2.157, 17.825, 17.931], [-0.158, 15.625, 17.83], [-5.346, 18.817, 20.508], [-3.368, 16.592, 20.508], [-1.391, 14.368, 20.508], [-8.312, 18.076, 20.508], [-6.335, 15.851, 20.508], [-4.357, 13.626, 20.508], [-2.379, 11.401, 20.508], [-9.301, 15.109, 20.508], [-7.324, 12.884, 20.508], [-5.346, 10.659, 20.508], [-0.402, 17.334, 20.508], [-7.324, 21.042, 20.508], [-6.994, 19.312, 23.071], [-5.016, 17.087, 23.071], [-3.039, 14.862, 23.071], [-1.061, 12.637, 23.071], [-7.983, 16.345, 23.071], [-6.005, 14.12, 23.071], [-4.027, 11.896, 23.071], [-2.05, 9.671, 23.071], [-8.972, 13.379, 23.071], [-4.027, 20.053, 23.071], [-2.05, 17.828, 23.071], [-0.072, 15.604, 23.071]]}, "structure_relaxed_by_DFT": {"cell_angstrom": [[2.966, 8.899, 0.0], [-8.899, 5.933, 0.0], [0.0, 0.0, 28.571]], "elements": ["O", "O", "O", "O", "O", "O", "O", "O", "O", "O", "O", "Mg", "Mg", "Mg", "Mg", "Mg", "Mg", "Mg", "Mg", "Mg", "Mg", "Mg", "O", "O", "O", "O", "O", "O", "O", "O", "O", "O", "O", "Mg", "Mg", "Mg", "Mg", "Mg", "Mg", "Mg", "Mg", "Mg", "Mg", "Mg", "O", "O", "O", "O", "O", "O", "O", "O", "O", "O", "O", "Mg", "Mg", "Mg", "Mg", "Mg", "Mg", "Mg", "Mg", "Mg", "Mg", "Mg", "O", "O", "O", "O", "O", "O", "O", "O", "O", "O", "O", "Mg", "Mg", "Mg", "Mg", "Mg", "Mg", "Mg", "Mg", "Mg", "Mg", "Mg", "Mg", "Mg", "Mg", "Mg", "Mg", "Mg", "Mg", "Mg", "Mg", "Mg", "Mg", "Mg", "Mg", "Mg", "Mg", "Mg", "Mg", "Mg", "Mg", "Mg", "Mg", "Mg", "Mg", "Mg", "Mg", "Mg", "Mg", "Mg", "Mg", "Mg", "Mg", "Mg", "Mg", "Mg", "Mg", "Mg", "Mg", "Mg", "Mg", "Mg", "Mg", "Mg", "Mg", "Mg", "Mg", "Mg", "Mg", "Mg"], "positions_angstrom": [[-4.45, 7.416, 5.5], [-4.45, 10.383, 5.5], [-4.45, 13.349, 5.5], [-1.483, 4.45, 5.5], [-1.483, 7.416, 5.5], [-1.483, 10.383, 5.5], [-4.45, 4.45, 5.5], [-7.416, 7.416, 5.5], [1.483, 4.45, 5.5], [1.483, 7.416, 5.5], [-1.483, 1.483, 5.5], [-5.933, 5.933, 5.54], [-5.933, 8.899, 5.54], [-5.933, 11.866, 5.54], [-2.966, 2.966, 5.54], [-2.966, 5.933, 5.54], [-2.966, 8.899, 5.54], [-2.966, 11.866, 5.54], [0.0, -0.0, 5.54], [0.0, 2.966, 5.54], [0.0, 5.933, 5.54], [0.0, 8.899, 5.54], [-5.933, 5.933, 7.622], [-5.933, 8.899, 7.622], [-5.933, 11.866, 7.622], [-2.966, 2.966, 7.622], [-2.966, 5.933, 7.622], [-2.966, 8.899, 7.622], [-2.966, 11.866, 7.622], [0.0, 0.0, 7.622], [0.0, 2.966, 7.622], [0.0, 5.933, 7.622], [0.0, 8.899, 7.622], [-4.45, 7.416, 7.622], [-4.45, 10.383, 7.622], [-4.45, 13.349, 7.622], [-1.483, 4.45, 7.622], [-1.483, 7.416, 7.622], [-1.483, 10.383, 7.622], [-4.45, 4.45, 7.622], [-7.416, 7.416, 7.622], [1.483, 4.45, 7.622], [1.483, 7.416, 7.622], [-1.483, 1.483, 7.622], [-4.44, 7.421, 9.716], [-4.427, 10.366, 9.732], [-4.452, 13.342, 9.705], [-1.49, 4.445, 9.715], [-1.487, 7.449, 9.752], [-1.47, 10.371, 9.796], [-4.436, 4.426, 9.732], [-7.422, 7.414, 9.702], [1.489, 4.459, 9.7], [1.468, 7.44, 9.73], [-1.515, 1.49, 9.754], [-5.946, 5.925, 9.71], [-5.939, 8.9, 9.714], [-5.93, 11.866, 9.716], [-2.962, 2.973, 9.714], [-2.973, 5.928, 9.717], [-2.976, 8.897, 9.715], [-2.971, 11.869, 9.732], [0.005, -0.003, 9.719], [0.014, 2.971, 9.713], [0.015, 5.94, 9.712], [-0.001, 8.902, 9.729], [-5.95, 5.925, 11.784], [-5.936, 8.892, 11.786], [-5.931, 11.866, 11.797], [-2.906, 3.001, 12.069], [-2.976, 5.926, 11.777], [-3.011, 8.862, 12.06], [-2.966, 11.867, 11.807], [0.0, -0.0, 11.798], [0.014, 2.983, 11.784], [0.015, 5.946, 11.779], [-0.023, 8.918, 12.038], [-4.512, 7.372, 11.785], [-4.495, 10.408, 11.835], [-4.453, 13.352, 11.817], [-1.425, 4.499, 11.781], [-1.492, 7.352, 11.836], [-1.528, 10.429, 11.89], [-4.478, 4.482, 11.846], [-7.414, 7.42, 11.817], [1.496, 4.447, 11.813], [1.521, 7.386, 11.836], [-1.404, 1.486, 11.829], [-5.397, 18.751, 15.202], [-3.218, 16.608, 15.224], [-1.262, 14.358, 15.262], [-8.468, 17.966, 14.189], [-6.272, 15.823, 15.131], [-4.238, 13.617, 15.36], [-2.249, 11.324, 15.24], [-9.038, 14.924, 14.169], [-7.236, 12.839, 15.35], [-5.244, 10.61, 15.31], [-0.218, 17.511, 14.194], [-7.286, 21.114, 15.161], [-7.147, 19.287, 17.755], [-5.139, 17.064, 17.844], [-3.114, 14.868, 17.904], [-1.177, 12.619, 17.88], [-8.149, 16.331, 17.586], [-6.106, 14.132, 17.905], [-4.124, 11.877, 17.904], [-2.174, 9.619, 17.802], [-9.065, 13.37, 17.856], [-4.146, 20.017, 17.876], [-2.154, 17.811, 17.909], [-0.162, 15.615, 17.846], [-5.337, 18.818, 20.482], [-3.359, 16.593, 20.482], [-1.382, 14.368, 20.482], [-8.303, 18.076, 20.482], [-6.326, 15.851, 20.482], [-4.348, 13.626, 20.482], [-2.37, 11.402, 20.482], [-9.292, 15.11, 20.482], [-7.314, 12.885, 20.482], [-5.337, 10.66, 20.482], [-0.393, 17.334, 20.482], [-7.314, 21.042, 20.482], [-6.985, 19.312, 23.045], [-5.007, 17.087, 23.045], [-3.03, 14.862, 23.045], [-1.052, 12.638, 23.045], [-7.974, 16.346, 23.045], [-5.996, 14.121, 23.045], [-4.018, 11.896, 23.045], [-2.041, 9.671, 23.045], [-8.962, 13.379, 23.045], [-4.018, 20.054, 23.045], [-2.041, 17.829, 23.045], [-0.063, 15.604, 23.045]]}, "notes_on_the_results": {"warnings": ["The ceramic's highest atom, from which the height is taken, is one O that stands 0.23 Å higher than the top of the bare face. It needn't have risen alone."]}, "run_times": ["search of a film's placings with PET-MAD (136 atoms): 110 s on 16 vCPUs (AMD EPYC).", "r²SCAN+rVV10 relaxation of a slab, 5 runs (48 to 136 atoms): 56 to 455 s each on 16 vCPUs (AMD EPYC, Intel Xeon).", "r²SCAN+rVV10 levels of a slab (136 atoms): 199 s on 16 vCPUs (Intel Xeon)."]}